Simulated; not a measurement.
{"formula": "Ag3InF6", "space_group": "R-3c", "property": "orbital make-up of the electronic states", "method": {"name": "r²SCAN, with Löwdin's projections of the states", "program": "our DFT code", "known_error": "In our tests on 61 crystals, our DFT code and VASP agreed within 0.05 eV on a centre and 1 point on a share nine times in ten, but another choice of orbitals often changes a share by 10 to 60% of itself, and typically moves a centre by 0.1 eV, or by 0.3 for an early metal's d and 0.7 for a metal's p."}, "notes": ["Our DFT code projects the states on free atoms' orbitals, made orthogonal by Löwdin's method, and our own script averages over energy, so counts and shares are approximate.", "A shell's centre is the mean energy of the middle 80% of its filled states, over all its element's atoms, and its marks are the means around their 10% and 90% points. Its count includes its share of the bonds, so a formally empty shell has one too.", "What a shell has below the lowest energy that is counted, as in the 2s bands of N, O and F, is left out, so its count can be short.", "Energies are from the valence-band top, and states are counted down to −12 eV, or −17 for In 5s. A shell may have gaps between its marks, so its centre is a mean and needn't be a level. Weight in a distant band can pull a mark far out, and the centre too.", "The shares of the highest filled and the lowest empty state are means over any states that are degenerate with them. Those within 0.3 eV can differ, since a flatter band nearby can outweigh that state.", "These states are calculated without spin–orbit coupling, which would split In 5p.", "The remaining notes are on the crystal's structure and ground state.", "r²SCAN puts Cu's and Ag's filled d levels too high, so such a compound's gap is typically 1 to 2 eV too narrow, and can close."], "caution": "Some of these results are doubtful; see the notes after them.", "structure": {"cell": {"a": 9.885, "c": 11.157}, "sites": [["Ag", "18e", 0.2243, 0, 0.25], ["In", "6b", 0, 0, 0], ["F", "36f", -0.0033, 0.1652, 0.6138]], "relaxed_in": "r²SCAN", "starting_structure": "a calculated one from the Open Quantum Materials Database"}, "values": {"filled_shells": {"Ag 4d": {"electrons_per_atom": 9.9, "centre_eV": -0.78, "lower_mark_eV": -2.4, "upper_mark_eV": -0.2}, "In 5s": {"electrons_per_atom": 0.4, "centre_eV": -6.29, "lower_mark_eV": -6.4, "upper_mark_eV": -5.1}, "In 5p": {"electrons_per_atom": 0.5, "centre_eV": -4.75, "lower_mark_eV": -5.2, "upper_mark_eV": -2.2}, "F 2p": {"electrons_per_atom": 5.6, "centre_eV": -3.89, "lower_mark_eV": -5.2, "upper_mark_eV": -2.1}}, "shares_within_0.3_eV_of_the_valence_band_top_percent": {"Ag 4d": 81, "F 2p": 18, "the rest": 1}, "shares_within_0.3_eV_of_the_conduction_band_bottom_percent": {"In 5s": 12, "F 2p": 4, "Ag 4d": 1, "In 5p": 1, "the rest": 82}, "shares_of_the_highest_filled_state_percent": {"Ag 4d": 77, "F 2p": 23}, "shares_of_the_lowest_empty_state_percent": {"In 5s": 12, "F 2p": 1, "Ag 4d": 1, "the rest": 85}}, "ground_state": {"method": "r²SCAN", "program": "our DFT code", "energy_above_hull_meV_per_atom": 33, "magnetic_order": "none"}, "notes_on_the_results": {"notes": ["The rest of the states lies in shells that aren't named, such as most elements' outer s, or in no orbital, as between the atoms. At the conduction-band bottom it is so large that the named shells are a poor description. Most metals' empty p shells aren't projected on, so their neighbours' counts and shares take in part of that weight.", "The remaining notes are on the crystal's structure and ground state.", "Another structure of this formula, one from the Materials Project in space group P2_1/c, lies 20 meV per atom below the crystal."]}, "run_times": {"this_property": ["Our DFT code, r²SCAN single point with density of states (20 atoms, 4×4×4 k-mesh, 8×8×8 k-mesh for the density of states): 22 s on 16 vCPUs (AMD EPYC)."]}}